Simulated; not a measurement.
{"formula": "Cs3RbAu2Sb2", "space_group": "Pm", "property": "electric field gradients and quadrupole couplings", "method": {"name": "r²SCAN+rVV10", "program": "dft", "known_error": "These runs use's own PAW data, which differ from the ground state's."}, "notes": ["The gradients are for atoms at rest. Vzz is the tensor's principal value of largest size. A coupling is the size of eQVzz/h, for the isotope's tabulated quadrupole moment Q (Stone, IAEA, INDC(NDS)-0833, 2021). A site's number counts its element's sites in the structure's order.", "Spin–orbit coupling is left out, which can move the gradients at and beside Au and Sb. In our tests it moved some heavy elements' by next to nothing, and Bi's in Bi₂Se₃ by over half.", "The remaining notes are on the crystal's structure and ground state.", "Without spin–orbit coupling, a narrow gap in r²SCAN+rVV10 of a compound of Sb, Te, Hg or Tl can be too wide as well as too narrow."], "caution": "The crystal's structure or ground state is in some doubt; see the notes after the results.", "values": {"sites": {"Cs1": {"Vzz_1e21_V_per_m2": -6.03, "asymmetry": 0.55, "isotope": "133Cs", "quadrupole_coupling_size_MHz": 0.5, "highest_NQR_line_MHz": 0.104}, "Cs2": {"Vzz_1e21_V_per_m2": -1.96, "asymmetry": 0.55, "isotope": "133Cs", "quadrupole_coupling_size_MHz": 0.163, "highest_NQR_line_MHz": 0.034}, "Cs3": {"Vzz_1e21_V_per_m2": -5.62, "asymmetry": 0.56, "isotope": "133Cs", "quadrupole_coupling_size_MHz": 0.466, "highest_NQR_line_MHz": 0.097}, "Rb": {"Vzz_1e21_V_per_m2": -0.38, "asymmetry": 0.11, "isotope": "87Rb", "quadrupole_coupling_size_MHz": 1.23, "highest_NQR_line_MHz": 0.614}, "Au": {"Vzz_1e21_V_per_m2": -51.5, "asymmetry": 0.15, "Vzz_axis": "towards a neighbouring Sb", "isotope": "197Au", "quadrupole_coupling_size_MHz": 681, "highest_NQR_line_MHz": 342}, "Sb1": {"Vzz_1e21_V_per_m2": -16.4, "asymmetry": 0.28, "isotope": "121Sb", "quadrupole_coupling_size_MHz": 215, "highest_NQR_line_MHz": 63.5}, "Sb2": {"Vzz_1e21_V_per_m2": -12.4, "asymmetry": 0.09, "isotope": "121Sb", "quadrupole_coupling_size_MHz": 163, "highest_NQR_line_MHz": 48.8}}}, "structure": {"cell": {"a": 6.608, "b": 7.033, "c": 7.309, "beta": 110.34}, "sites": [["Cs", "1a", 0, 0, 0], ["Cs", "1a", 0.3536, 0, 0.6812], ["Cs", "1b", 0.0435, 0.5, 0.296], ["Rb", "1b", 0.6979, 0.5, 0.6141], ["Au", "2c", 0.5188, 0.2504, 0.1542], ["Sb", "1a", 0.7533, 0, 0.4118], ["Sb", "1b", 0.3002, 0.5, 0.8862]], "relaxed_in": "r²SCAN+rVV10", "starting_structure": "a calculated one from the Open Quantum Materials Database"}, "ground_state": {"method": "r²SCAN+rVV10", "program": "dft", "energy_above_hull_meV_per_atom": 4, "magnetic_order": "none"}, "notes_on_the_results": {"notes": ["Among the atoms of Au, Vzz lies along 2 different directions.", "By Löwdin's projections in the DFT code, Au's d orbitals hold 9.73 electrons, and dxy + dx²−y² − (dxz + dyz)/2 − dz² is +0.13, with z along the axis of Vzz. These counts move charge from anions to cations, so they compare only between sites with like neighbours, and to about 0.03 electron. A positive imbalance makes Vzz more positive, but uneven p orbitals, which aren't counted, often outweigh it.", "The gradient at Au is less sure than the known error says. Those of linear gold(I) were 11 to 38% too small, and those of square-planar gold(III) up to 1.9 mm/s off, most of all where the measured one is near zero.", "The remaining notes are on the crystal's structure and ground state.", "The crystal's relaxation moved far from the starting structure."]}, "run_times": {"this_property": ["r²SCAN+rVV10 single point with electric field gradients (8 atoms, 120 k-points): 39 s on 4 vCPUs (Intel Xeon).", "r²SCAN+rVV10 single point (8 atoms, 120 k-points): 72 s on 4 vCPUs (Intel Xeon).", "Together these used 7.4 vCPU-minutes."]}}